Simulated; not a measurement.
{"formula": "Nb3Ru4Sn", "space_group": "Pmma", "property": "a calculation that gave no result", "of": {"calculation": "magnetocrystalline anisotropy", "settings": {"functional": "r2SCAN", "self-consistent": false}}, "method": {"name": "magnetocrystalline anisotropy, for the crystal as relaxed in r²SCAN", "program": "dft"}, "caution": "The crystal's structure or ground state is in some doubt; see the notes after the results.", "structure": {"cell": {"a": 9.035, "b": 6.149, "c": 4.586}, "sites": [["Nb", "2a", 0, 0, 0], ["Nb", "2e", 0.25, 0, 0.4571], ["Nb", "2f", 0.25, 0.5, 0.4577], ["Ru", "4h", 0, 0.2447, 0.5], ["Ru", "4k", 0.25, 0.2496, 0.9393], ["Sn", "2b", 0, 0.5, 0]], "relaxed_in": "r²SCAN", "starting_structure": "a calculated one from the Alexandria database"}, "ground_state": {"method": "r²SCAN", "program": "dft", "energy_above_hull_meV_per_atom": 81, "magnetic_order": "ferromagnetic", "kind_of_order_is_decided_in_this_method": false}, "notes_on_the_results": {"notes": ["The anisotropy is not settled, since the spins' response to spin–orbit coupling could not be solved.", "The remaining notes are on the crystal's structure and ground state.", "Started from a learned potential's guess instead, DFT relaxes the crystal into another form, with space group P4/mmm and 15.88 Å³ per atom, which is 18 meV per atom lower, and which the energy above the hull doesn't count.", "The magnetic order is undecided, since the lowest states are too close to rank with confidence. DFT often gives a metal weak moments that the real one lacks, so this one's may not be real."]}, "run_times": {"this_calculation": ["r²SCAN single point with force-theorem magnetic anisotropy, stopped by an error (16 atoms, 144 k-points, spin-polarised): 77 s on 16 vCPUs (Intel Xeon)."]}}